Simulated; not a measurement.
{"formula": "C8H20Cu4N2O18P4", "space_group": "P-1", "property": "electric field gradients and quadrupole couplings", "method": {"name": "r²SCAN+rVV10", "program": "dft", "known_error": "In our tests on 74 crystals, none a known magnet or with a U, 83 quadrupole couplings lay typically 10% from the measured ones, but small ones can be far off, and in four salts with nearly degenerate d orbitals Fe's Mössbauer splittings were mostly 1.6 to 3 times too large."}, "notes": ["The gradients are for atoms at rest. Vzz is the tensor's principal value of largest size. A coupling is the size of eQVzz/h, for the isotope's tabulated quadrupole moment Q (Stone, IAEA, INDC(NDS)-0833, 2021). A site's number counts its element's sites in the structure's order.", "The gradients are those of the magnetic state, whose order, uneven filling of the orbitals or slight distortion can give a site a gradient or an asymmetry that the structure's symmetry forbids. Where it makes a site's atoms differ, the largest is given. An NQR line leaves out the hyperfine field of that order, which would split it.", "Our tests had no ²H, and no ¹⁴N in a molecule. Where water or a CH₃, NH₃ or NH₄ group turns, a measured coupling is an average, and can be far smaller.", "The remaining notes are on the crystal's structure and ground state.", "r²SCAN binds monovalent Cu in oxides too weakly against divalent Cu and the metal, by about 0.1 eV for each Cu atom in our test against measurement. So it makes Cu₂O unstable against CuO and Cu, though the real one is stable.", "Without a U, the gap in r²SCAN+rVV10 of a compound with moments on an open d shell can be several times too narrow.", "r²SCAN+rVV10 can choose the wrong magnetic order, or give one to a crystal that really has none."], "caution": "Some of these results are doubtful; see the notes after them.", "values": {"sites": {"N": {"Vzz_1e21_V_per_m2": -6.92, "asymmetry": 0.43, "isotope": "14N", "quadrupole_coupling_size_MHz": 3.42, "highest_NQR_line_MHz": 2.93}, "H1": {"Vzz_1e21_V_per_m2": 3.28, "asymmetry": 0.08, "isotope": "2H", "quadrupole_coupling_size_MHz": 0.227, "highest_NQR_line_MHz": 0.175}, "H2": {"Vzz_1e21_V_per_m2": 2.77, "asymmetry": 0.09, "isotope": "2H", "quadrupole_coupling_size_MHz": 0.191, "highest_NQR_line_MHz": 0.148}, "H3": {"Vzz_1e21_V_per_m2": 2.85, "asymmetry": 0.08, "isotope": "2H", "quadrupole_coupling_size_MHz": 0.197, "highest_NQR_line_MHz": 0.152}, "H4": {"Vzz_1e21_V_per_m2": 3.68, "asymmetry": 0.08, "isotope": "2H", "quadrupole_coupling_size_MHz": 0.254, "highest_NQR_line_MHz": 0.195}, "H5": {"Vzz_1e21_V_per_m2": 2.85, "asymmetry": 0.04, "isotope": "2H", "quadrupole_coupling_size_MHz": 0.197, "highest_NQR_line_MHz": 0.149}, "H6": {"Vzz_1e21_V_per_m2": 3.04, "asymmetry": 0.17, "isotope": "2H", "quadrupole_coupling_size_MHz": 0.21, "highest_NQR_line_MHz": 0.166}, "H7": {"Vzz_1e21_V_per_m2": 3.29, "asymmetry": 0.15, "isotope": "2H", "quadrupole_coupling_size_MHz": 0.227, "highest_NQR_line_MHz": 0.179}, "H8": {"Vzz_1e21_V_per_m2": 2.77, "asymmetry": 0.02, "isotope": "2H", "quadrupole_coupling_size_MHz": 0.191, "highest_NQR_line_MHz": 0.145}, "H9": {"Vzz_1e21_V_per_m2": 3.7, "asymmetry": 0.14, "isotope": "2H", "quadrupole_coupling_size_MHz": 0.256, "highest_NQR_line_MHz": 0.201}, "H10": {"Vzz_1e21_V_per_m2": 2.8, "asymmetry": 0.02, "isotope": "2H", "quadrupole_coupling_size_MHz": 0.193, "highest_NQR_line_MHz": 0.146}, "Cu1": {"Vzz_1e21_V_per_m2": -17.7, "asymmetry": 0.34, "Vzz_axis": "at 84° to its shortest bond (to O)", "isotope": "63Cu", "quadrupole_coupling_size_MHz": 93.9, "highest_NQR_line_MHz": 47.8}, "Cu2": {"Vzz_1e21_V_per_m2": -12.8, "asymmetry": 0.0, "Vzz_axis": "at 87° to its shortest bond (to O)", "isotope": "63Cu", "quadrupole_coupling_size_MHz": 68.0, "highest_NQR_line_MHz": 34.0}, "Cu3": {"Vzz_1e21_V_per_m2": -13.1, "asymmetry": 0.05, "Vzz_axis": "at 81° to its shortest bond (to O)", "isotope": "63Cu", "quadrupole_coupling_size_MHz": 69.6, "highest_NQR_line_MHz": 34.8}, "C1": {"Vzz_1e21_V_per_m2": 3.16, "asymmetry": 0.88}, "C2": {"Vzz_1e21_V_per_m2": 3.08, "asymmetry": 0.92}, "C3": {"Vzz_1e21_V_per_m2": 1.16, "asymmetry": 0.22}, "C4": {"Vzz_1e21_V_per_m2": 4.03, "asymmetry": 0.09}, "P1": {"Vzz_1e21_V_per_m2": -1.17, "asymmetry": 0.68}, "P2": {"Vzz_1e21_V_per_m2": 1.43, "asymmetry": 0.55}, "O1": {"Vzz_1e21_V_per_m2": 8.39, "asymmetry": 0.55, "isotope": "17O", "quadrupole_coupling_size_MHz": 5.19, "highest_NQR_line_MHz": 1.48}, "O2": {"Vzz_1e21_V_per_m2": 11.4, "asymmetry": 0.93, "isotope": "17O", "quadrupole_coupling_size_MHz": 7.03, "highest_NQR_line_MHz": 1.88}, "O3": {"Vzz_1e21_V_per_m2": 8.98, "asymmetry": 0.48, "isotope": "17O", "quadrupole_coupling_size_MHz": 5.56, "highest_NQR_line_MHz": 1.6}, "O4": {"Vzz_1e21_V_per_m2": 8.24, "asymmetry": 0.92, "isotope": "17O", "quadrupole_coupling_size_MHz": 5.1, "highest_NQR_line_MHz": 1.37}, "O5": {"Vzz_1e21_V_per_m2": 9.99, "asymmetry": 0.07, "isotope": "17O", "quadrupole_coupling_size_MHz": 6.18, "highest_NQR_line_MHz": 1.85}, "O6": {"Vzz_1e21_V_per_m2": -16.0, "asymmetry": 0.54, "isotope": "17O", "quadrupole_coupling_size_MHz": 9.88, "highest_NQR_line_MHz": 2.82}, "O7": {"Vzz_1e21_V_per_m2": 8.62, "asymmetry": 0.47, "isotope": "17O", "quadrupole_coupling_size_MHz": 5.34, "highest_NQR_line_MHz": 1.54}, "O8": {"Vzz_1e21_V_per_m2": 15.6, "asymmetry": 0.99, "isotope": "17O", "quadrupole_coupling_size_MHz": 9.64, "highest_NQR_line_MHz": 2.55}, "O9": {"Vzz_1e21_V_per_m2": 7.86, "asymmetry": 0.88, "isotope": "17O", "quadrupole_coupling_size_MHz": 4.86, "highest_NQR_line_MHz": 1.31}}}, "structure": {"cell": {"a": 6.251, "b": 7.887, "c": 10.754, "alpha": 87.47, "beta": 88.65, "gamma": 83.53}, "sites": [["N", "2i", 0.009, 0.1427, 0.4234], ["H", "2i", 0.0219, 0.6738, 0.928], ["H", "2i", 0.1671, 0.9733, 0.7025], ["H", "2i", 0.1832, 0.2358, 0.561], ["H", "2i", 0.2125, 0.2649, 0.1149], ["H", "2i", 0.2622, 0.6858, 0.4254], ["H", "2i", 0.2758, 0.3389, 0.7996], ["H", "2i", 0.3748, 0.8646, 0.9021], ["H", "2i", 0.3757, 0.8651, 0.3555], ["H", "2i", 0.3703, 0.0687, 0.8927], ["H", "2i", 0.4607, 0.3115, 0.5728], ["Cu", "1a", 0, 0, 0], ["Cu", "1e", 0.5, 0.5, 0], ["Cu", "2i", 0.0092, 0.3581, 0.3195], ["C", "2i", 0.0952, 0.9851, 0.6115], ["C", "2i", 0.1037, 0.1291, 0.5339], ["C", "2i", 0.3978, 0.7263, 0.371], ["C", "2i", 0.4165, 0.64, 0.2474], ["P", "2i", 0.1613, 0.6751, 0.1632], ["P", "2i", 0.4866, 0.4078, 0.2728], ["O", "2i", 0.0069, 0.4095, 0.7559], ["O", "2i", 0.0633, 0.2405, 0.1253], ["O", "2i", 0.0923, 0.8649, 0.1462], ["O", "2i", 0.2068, 0.5873, 0.0388], ["O", "2i", 0.2986, 0.6185, 0.664], ["O", "2i", 0.3022, 0.9734, 0.9307], ["O", "2i", 0.3111, 0.3421, 0.3561], ["O", "2i", 0.4188, 0.2963, 0.8336], ["O", "2i", 0.4924, 0.3322, 0.1418]], "relaxed_in": "r²SCAN+rVV10", "starting_structure": "a measured one from the Crystallography Open Database"}, "ground_state": {"method": "r²SCAN+rVV10", "program": "dft", "energy_above_hull_meV_per_atom": 198, "magnetic_order": "antiferromagnetic"}, "notes_on_the_results": {"notes": ["By Löwdin's projections, Cu1's d orbitals hold 9.22 electrons, and dxy + dx²−y² − (dxz + dyz)/2 − dz² is −0.68, with z along the axis of Vzz; Cu2's d orbitals hold 9.27 electrons, and dxy + dx²−y² − (dxz + dyz)/2 − dz² is −0.64, with z along the axis of Vzz; Cu3's d orbitals hold 9.27 electrons, and dxy + dx²−y² − (dxz + dyz)/2 − dz² is −0.62, with z along the axis of Vzz. These counts move charge from anions to cations, so they compare only between sites with like neighbours, and to about 0.03 electron. A positive imbalance makes Vzz more positive, but uneven p orbitals, which aren't counted, often outweigh it.", "Where the asymmetry is near 1, Vzz's sign and axis say little."]}, "run_times": {"this_property": ["r²SCAN+rVV10 single point with electric field gradients (112 atoms, 45 k-points, spin-polarised): 3.3 min on 16 vCPUs (AMD EPYC).", "r²SCAN+rVV10 single point (112 atoms, 45 k-points, spin-polarised): 5.3 min on 16 vCPUs (AMD EPYC).", "Together these used 2.3 vCPU-hours."]}}